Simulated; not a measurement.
{"formula": "Mg2Si", "space_group": "Fm-3m", "property": "the electronic and static permittivities, Born charges and optical vibrations at Γ", "method": {"name": "the dielectric response, starting from the crystal as relaxed in PBE+D3", "program": "our DFT code", "run_in": "PBE+D3", "as_run": ["Our DFT code calculated the response to a field and the vibrations at Γ by perturbation theory in PBE+D3, for the relaxed crystal. The k-mesh may be coarse for the vibrations. It wasn't refined further, since a small error in their forces would change the static permittivity by under 4%."], "by_quantity": ["birefringence: PBE+D3, of the electrons alone, at long wavelengths; in size", "refractive index: PBE+D3, of the electrons alone, at long wavelengths"], "in_general": "Perturbation theory gives the electronic permittivity and, except in most magnets, the Born charges. Where it can't take the ground state's functional, another stands in. Harmonic vibrations give the ions' part. Against measurements, r²SCAN's electronic permittivity was typically 5% off (HSE06's 2%), at worst 31% high or 66% low, and the top frequency 3%. Across 120 crystals, r²SCAN's static permittivity was typically 4% off below 20, and 21% above. Our DFT code gives the electrons' response and force constants. A repeat uses VASP. Our own scripts take slopes where runs give only forces or Berry phases, impose symmetry and sum rules, find the modes, and apply Gonze and Lee's formulas."}, "caution": "Some of these results are doubtful; see the notes after them.", "structure": {"cell": {"a": 6.274}, "sites": [["Mg", "8c", 0.25, 0.25, 0.25], ["Si", "4a", 0, 0, 0]], "relaxed_in": "PBE+D3", "starting_structure": "a measured one from the Crystallography Open Database"}, "values": {"electronic_permittivity": 14.89, "static_permittivity": 21.7, "refractive_index": 3.859, "birefringence": 0, "lowest_optical_vibration_at_Γ_in_cm⁻¹": 270, "highest_vibration_at_Γ_without_the_longitudinal_shift_in_cm⁻¹": 294, "highest_vibration_at_Γ_with_the_longitudinal_shift_in_cm⁻¹": 354}, "notes_on_the_results": {"notes": ["Our DFT code calculated the response to a field and the vibrations at Γ by perturbation theory in PBE+D3, for the relaxed crystal. The k-mesh may be coarse for the vibrations. It wasn't refined further, since a small error in their forces would change the static permittivity by under 4%.", "Electronic permittivity ε∞, with the ions held: 14.89. Well below the gap and above the vibrations, the mean gives a refractive index of 3.859.", "Born charges in e, as means over directions: Mg +1.81, Si −3.61.", "Static permittivity, with the ions free and the cell held: 21.7. The ions' part comes from the vibration at 294 cm⁻¹, whose kinetic energy is 63% Si and 37% Mg.", "Optical vibrations at Γ, without the longitudinal shift, in cm⁻¹: 270 (×3), 294* (×3). Those marked * are infrared-active. The lowest one's kinetic energy is 100% Mg, and the highest one's 63% Si and 37% Mg. With the field that a long polar wave brings, the highest frequency in any direction is 354 cm⁻¹."]}, "run_times": {"this_calculation": ["Our DFT code, PBE+D3 DFPT Γ-point phonons, permittivity and Born charges with their ground state (3 atoms, 6×6×6 k-mesh, 8×8×8 k-mesh for the field's response in a reduced basis): 13 s on 4 vCPUs (Intel Xeon)."]}}